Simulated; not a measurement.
{"formula": "GaAlP2", "space_group": "P-4m2", "property": "a calculation that gave no result", "of": {"calculation": "a search for hops corrected by DFT", "settings": {"ion": "Al", "by": "vacancy", "directions": 1}}, "method": {"name": "a search for hops corrected by DFT, for the crystal as relaxed in r²SCAN", "program": "UPET 0.3.1, and the DFT code"}, "notes": ["The remaining notes are on the crystal's structure and ground state.", "The gap in r²SCAN is typically 20 to 30% too narrow, by our tests."], "structure": {"cell": {"a": 3.867, "c": 5.464}, "sites": [["Ga", "1a", 0, 0, 0], ["Al", "1c", 0.5, 0.5, 0.5], ["P", "2g", 0, 0.5, 0.2501]], "relaxed_in": "r²SCAN", "starting_structure": "a calculated one from the Materials Project"}, "ground_state": {"method": "r²SCAN", "program": "dft", "energy_above_hull_meV_per_atom": 4, "magnetic_order": "none"}, "notes_on_the_results": {"notes": ["No barrier is given for Al by vacancies, since DFT didn't settle the saddle in 10 steps from the learned potential's structure. The search ran in the learned potential PET-MAD, in a supercell of 64 atoms that repeats every 10.9 Å, with the crystal's lattice held. The vacancy is made by removing Al³⁺, against a uniform background charge. A real vacancy may take a lower charge than that. Energies are counted from the vacancy's lowest form, and the potential's values, in the same supercell, are in brackets. Those values and all of the potential's other figures below come from structures that the potential relaxed and DFT didn't. The hop calculated in r²SCAN is one of 3.87 Å along a, with its saddle at 2.25 eV (1.38). DFT's steps broke off before they had settled the saddle at 2.25 eV, so that energy is only the last step's, and is no result. The potential's own energies, on structures that it relaxed and DFT didn't, give 1.38 eV in this supercell. Taken as they stand, DFT's give a path in the ab plane at 2.25 eV. That figure comes from a run that broke down, so it is no result. In the supercell the potential has 1.38 eV for the saddle that limits its own easiest path, and on the same structures, with no atom moved, a second potential, PET-OMat, has 1.24 eV."]}, "run_times": {"this_calculation": ["The learned potential PET-MAD, relaxations and nudged elastic bands for a vacancy's hops, then single points of the smaller cell in PET-OMat (63 atoms, at least 3 paths, minima and saddles relaxed again with 319 atoms): 11 min on 16 vCPUs (AMD EPYC).", "The learned potential PET-MAD, finite-difference Hessian to precondition DFT's steps, 2 runs (63 atoms): 35 to 37 s each on 4 vCPUs (Intel Xeon).", "r²SCAN single point, 13 runs (63 atoms, 1 k-point, charged cell): 14 to 25 s each on 4 vCPUs (AMD EPYC), summing to 4.2 min.", "Together these used 3.4 vCPU-hours."]}}